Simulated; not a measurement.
{"formula": "Sc2TeO6", "space_group": "P4_2/mnm", "property": "point defect", "of": {"defect": "Sc on Te's site"}, "method": {"name": "DD-RSH-CAM supercell at one k-point, with the atoms held where r²SCAN left them after a search in PBEsol, and corrected for its size", "program": "VASP 6.6.1, with our DFT code for the band gap and the permittivities, and pydefect 0.10.1 for the correction"}, "notes": ["Charges from +1 to −3 were calculated, in a supercell of 72 atoms whose images lie 9.5 Å apart. There, at one mean-value k-point, away from Γ, VASP relaxed 16 defect structures with PBEsol, and then, with r²SCAN, the best at each charge that the defect held. A relaxation stops, often at its first step in the second functional, once it is predicted to gain under 4 meV more in the first or 8 meV in the second, and that gain is counted. One that runs out of steps may have up to 50 meV left. The size correction (after Kumagai and Oba) uses a static permittivity of 14.7 to 15.6 by axis.", "Where Sc has a partly filled d or f shell, its levels are less sure, since its structures and spins come from semilocal functionals, and a hybrid too can misplace such a shell.", "Only the nearest neighbours are listed, so longer bonds may be left out.", "In our tests on nine oxides of Zn, Cd or main-group metals, DD-RSH-CAM's gap was always wider than the measured one, by 0.7 eV on average. So this gap may be too wide, and levels may lie nearer one edge or both than is given.", "The remaining notes are on the crystal's structure and ground state.", "The gap in r²SCAN is typically 20 to 30% too narrow, by our tests."], "caution": "Some of these results are doubtful; see the notes after them.", "values": {"host_band_gap_eV": 5.95, "stable_charges": null, "transition_levels": [{"charges": "0/-2", "above_valence_band_eV": null, "below_conduction_band_eV": null}, {"charges": "-2/-3", "above_valence_band_eV": 2.62, "below_conduction_band_eV": 3.34}]}, "structure": {"cell": {"a": 4.739, "c": 9.46}, "sites": [["Sc", "4e", 0, 0, 0.3351], ["Te", "2a", 0, 0, 0], ["O", "4f", 0.2889, 0.2889, 0], ["O", "8j", 0.3117, 0.3117, 0.3463]], "relaxed_in": "r²SCAN", "starting_structure": "a calculated one from the Alexandria database"}, "ground_state": {"method": "r²SCAN", "program": "our DFT code", "energy_above_hull_meV_per_atom": 11, "magnetic_order": "none"}, "notes_on_the_results": {"notes": ["VASP then ran DD-RSH-CAM on six of the defect's structures and on the perfect cell, with the atoms held. Those are the states that were stable in r²SCAN or might become so, with any other spin that lay lowest in PBEsol but that neither of the two could hold, and the hybrid hasn't tested any other charge. The valence-band top is the perfect cell's highest level, moved by r²SCAN's step from its k-point to the true top, and the gap of 6.0 eV is DD-RSH-CAM's by our DFT code. These values leave out spin–orbit coupling, which hardly changes the ground state's gap. DD-RSH-CAM's share of exact exchange falls from 100% at short range to 24% at long range, which is the inverse of the crystal's electronic permittivity, and is half way between at 0.3 Å.", "The study in r²SCAN has these doubts. The closed shell at a charge of −1 came out unstable beside a stable open one, from whose structure it wasn't started. So a lower form or spin of it may have been missed, and its energy and levels aren't settled. By this method a hole also traps itself in the perfect crystal, by 0.31 eV, so no more than the rest of its depth binds it to the defect. The hybrid ran only on its structures, so a level beside a charge of −1 isn't settled here either.", "As the Fermi level rises through the gap, the defect's charge seems to go from 0 to −2, then −3. (0/−2) isn't settled, and came out 1.50 eV above the valence-band top and 4.46 eV below the conduction-band bottom. It takes more than one electron at once (negative U), and there the charge −1 lies 0.23 eV higher. (−2/−3) lies 2.62 eV above the valence-band top and 3.34 eV below the conduction-band bottom. No positive state was found to be stable in the gap (though the crossing (+1/0) lies only 0.31 eV inside the valence band).", "Counting from the valence-band top, the study from r²SCAN's energies, in HSE06's gap of 4.3 eV, has (0/−2) unsettled at 0.61 eV; (−2/−3) at 1.39 eV. That puts (−2/−3) 2.96 eV below HSE06's conduction-band bottom. That study's energy at a charge of −2 isn't plain r²SCAN's, whose self-interaction tends to spread a carrier. The trapped hole's energy is taken from its orbital, as calculated in the same structure without that carrier. Not all of that study's levels are settled.", "At a charge of −3, it has 6 O at 2.09 Å, where Te had 6 O at 1.93 Å. At a charge of −2, with one unpaired electron and 83% of the atoms' spin on one O, it has 6 O at 2.01 to 2.19 Å, where Te had 6 O at 1.93 Å. At a charge of 0, with one unpaired electron and 79% of the atoms' spin on two O, it has 6 O at 1.94 to 2.12 Å, where Te had 6 O at 1.93 Å, and lies 0.4 Å off the site, and two O have formed a bond of 1.44 Å.", "At a charge of 0, DD-RSH-CAM leaves a force of 3.3 eV/Å, net of any in the perfect cell, on an atom, so that state might gain up to some tenths of an eV by relaxing. With self-interaction taken out, the study in r²SCAN traps a hole 1.39 eV from the valence-band top, at a charge of −2. Methods can differ by half an eV or more on such a carrier, even on one structure.", "The remaining notes are on the crystal's structure and ground state.", "The crystal lies 11 meV per atom above another structure of this formula, one from the Materials Project in space group P321."], "on_the_method": {"known_error": "This sort of defect wasn't checked systematically, but donors' levels deeper than 0.1 eV were 0.4 eV from measured ones on average, and anion vacancies' 0.2 eV."}}, "run_times": {"this_property": ["Our DFT code, r²SCAN DFPT permittivity and Born charges with their ground state (18 atoms, 75 k-points, further k-points of its own for the field's response): 22 s on 16 vCPUs (Intel Xeon).", "Our DFT code, RPA@r²SCAN dielectric matrix at one q-point with its ground state (18 atoms, 4 k-points, 886 empty bands, 150 eV screening cutoff): 30 s on 16 vCPUs (Intel Xeon).", "Our DFT code, DD-RSH-CAM single point (18 atoms, 32 k-points): 41 s on 16 vCPUs (AMD EPYC).", "Our DFT code, DD-RSH-CAM's screened stand-in single point with band energies (18 atoms, 32 k-points, bands at 1 k-point): 49 s on 16 vCPUs (Intel Xeon).", "Our DFT code, r²SCAN single point (18 atoms, 75 k-points): 12 s on 4 vCPUs (Intel Xeon).", "Our DFT code, HSE06 single point with band energies (18 atoms, 32 k-points, bands at 1 k-point): 21 s on 16 vCPUs (AMD EPYC).", "Our DFT code, r²SCAN single point with band energies (18 atoms, 108 k-points, bands at 4 k-points): 21 s on 4 vCPUs (Intel Xeon).", "Our DFT code, r²SCAN DFPT Γ-point phonons, permittivity and Born charges with their ground state (18 atoms, 75 k-points, further k-points of its own for the field's response): 21 s on 16 vCPUs (AMD EPYC).", "pydefect, finite-size charge corrections, 27 runs: 1 to 4 s each on 4 vCPUs, summing to 67 s.", "Its runs, timed or not, include those on the perfect crystal, and the semilocal search for the defect's structures."]}}